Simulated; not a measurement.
{"film": "borophosphosilicate glass with three B and two P to 14 Si", "guest": "Pd", "method": "Plane-wave PAW DFT in our DFT code, at Γ, in fixed periodic cells with one added atom of the guest. Many starts were proposed by a learned potential, and r²SCAN found every structure here, with a cutoff of 330 eV, coarse grids and a held total spin. Energies are single points at those structures, with a free spin and the program's search for lower electronic states, in r²SCAN, r²SCAN+rVV10 and PBEsol at 570 eV, and in HSE06 and DD-PBE0 at 510 eV. (The cutoffs are smooth, and the program's warnings quote their upper ends, 10% higher.) Another method may prefer another site, spin or path than r²SCAN's. DD-PBE0 is PBE0 with 1/ε∞ of exact exchange, here 0.46. A full shell with a wide gap was tested for a magnetic state only in r²SCAN. There is no spin–orbit coupling, and no thermal or zero-point term. A cell's highest filled and lowest empty Kohn–Sham levels are given where they lie at the guest, shifted for its images, which can put them outside the gap.", "cells": "The film is modelled by 5 periodic cells, with no surface, which were chosen from 12 for a low energy and a wide gap. Each was built from chosen groups, with no dangling bond, by Wooten, Winer and Weaire's bond switching on our own rough springs, at a chosen 2.18 g/cm³, so its chemistry is assumed, and a deposited film has more defects. The learned potential PET-MAD-S 1.6 then relaxed each, with or without a brief anneal, and kept whichever of 40 or more local disturbances lowered it, and r²SCAN+rVV10 relaxed it to zero stress. This record uses 2 of them.", "check_against_measurements": "We found no measured energy of solution or charge level to check these against. Ten ions' bonds in silica, two silicate glasses and As₂Se₃ were a mean of 3.7% from those in X-ray absorption, and mostly too long, which missed our mark of 3%. The measured ions have compensating charges nearby, which these lack, and six are in a glass of another composition.", "known_errors": "Cells scatter by a median 0.14 eV, and in 10 trials another seed's first search moved the stablest energy by a mean of 0.15 eV (each about 6% of a typical one), and at worst by 0.65 eV. In cells four times as large, 9 energies at charge +1 moved by a mean of 0.02 eV (about 1%), 16 at +2 by 0.10 eV (2%), and 10 at higher charges by 0.25 eV (5%), and at worst by 0.53 eV. About a tenth of charged sites have a potential that is centred away from the guest, and can be further off. VASP's r²SCAN, at the same structures, differed from 21 energies of solution by a mean of 0.04 eV (1.5%). A search twice as hard found a site over 0.1 eV lower for 16 of 81 charges, and ended that much higher for 3. Real films have rarer and deeper sites, and other defects, than a few small cells do, and their density may differ.", "film_alone": {"atoms_in_a_cell": {"Si": 28, "B": 6, "P": 4, "O": 75}, "density_g_per_cm3": 2.26, "r²SCAN_permittivity_at_Γ_as_a_median_of_three_cells": {"static": 3.95, "optical": 2.19}, "gap_at_Γ_eV": {"r²SCAN": 5.89, "r²SCAN+rVV10": 5.76, "PBEsol": 5.25, "HSE06": 7.01, "DD-PBE0": 9.91}}, "definitions": "An energy of solution is that of moving one atom from its own crystal (fcc Pd, relaxed in each semilocal method on a dense mesh), or from the vacuum, to the lowest site found in a cell. Any electrons go to or from the middle of that method's gap. A real contact sets another Fermi level, and each eV higher adds the charge × 1 eV, so a negative energy needn't mean that the metal dissolves. A charge is the whole cell's, and needn't be the guest's oxidation state. Its images are corrected by Kumagai and Oba's scheme. Charges from −1 to +2 were tried. A learned potential relaxed over 100 starts in a cell, in its voids and its bonds, and at each charge r²SCAN relaxed the lowest few and some others. In cell 1 r²SCAN also started from low sites found there for Ni. The guest replaces no atom, so a slow reaction with the film could end lower. A charge has values only if r²SCAN leaves no loose electron, hole or spin in the film in at least half of the cells, though the film's own bonds may take up or give a pair of electrons. A level under 0 or over the gap lies in a band. Two of the film's atoms count as bonded up to 0.33 Å over their covalent radii's sum, unless both are Si, Ge, B or P and they share two or more N, O or C neighbours. A bond is listed as broken or made only if their distance also changes by over 0.5 Å, and a metal's contacts with metals, Si or Ge aren't listed.", "stablest_charge_at_mid-gap": {"r²SCAN": "+1", "r²SCAN+rVV10": "+1", "PBEsol": "0", "HSE06": "+1", "DD-PBE0": "+1"}, "its_mean_energy_of_solution_eV": {"from_its_crystal": {"r²SCAN": 2.22, "r²SCAN+rVV10": 2.18, "PBEsol": 2.45}, "from_the_free_atom": {"r²SCAN": -1.87, "r²SCAN+rVV10": -2.26, "PBEsol": -1.99, "HSE06": -1.54, "DD-PBE0": -2.11}}, "references'_moments_μB": {"an_atom_of_its_crystal": {"r²SCAN": 0.4, "r²SCAN+rVV10": 0.4, "PBEsol": 0.2}}, "mean_charge_levels_over_the_valence_edge_eV": {"r²SCAN": {"+2/+1": -0.16, "+1/0": 3.09, "0/−1": 3.84}, "r²SCAN+rVV10": {"+2/+1": -0.15, "+1/0": 3.07, "0/−1": 3.82}, "PBEsol": {"+2/+1": -0.02, "+1/0": 2.3, "0/−1": 3.7}, "HSE06": {"+2/+1": 0.56, "+1/0": 4.24, "0/−1": 4.61}, "DD-PBE0": {"+2/+1": 2.11, "+1/−1": 6.4}}, "methods_agree_on": {"the_stablest_charge": false, "the_sign_from_its_crystal": true, "the_sign_from_the_free_atom": true}, "by_charge": {"−1": {"mean_from_its_crystal_eV": {"r²SCAN": 3.27, "r²SCAN+rVV10": 3.31, "PBEsol": 3.52}, "mean_from_the_free_atom_eV": {"r²SCAN": -0.83, "r²SCAN+rVV10": -1.13, "PBEsol": -0.92, "HSE06": 0.3, "DD-PBE0": 0.78}, "r²SCAN_lowest_sites": {"cell 1": {"from_its_crystal_eV": 2.88, "charge_correction_in_that_eV": 0.07, "film's_bonds_changed": {"broken": {"P–O": 1}, "made": {"B–O": 2}}, "neighbours_Å": "O 2.08, O 2.09, O 2.53", "guest's_Bader_charge_e": 0.7, "cell's_moment_μB": 1.0, "guest's_Hirshfeld_moment_μB": 0.85, "highest_filled_level": {"over_the_film's_valence_edge_eV": 2.39, "share_on_the_guest": 0.93}, "lowest_empty_level": {"over_the_film's_valence_edge_eV": 3.9, "share_on_the_guest": 0.8}, "atoms_within_3.6_Å_of_the_guest_xyz": "O 0.36 -1.66 1.20; O -0.34 1.45 -1.47; O -1.86 -1.42 -0.98; O 2.44 -1.09 -1.00; O 0.33 -1.66 -2.42; O 2.94 1.22 0.11; Si -1.26 -1.59 -2.48; P 0.24 -3.13 0.96; Si 1.93 -1.68 -2.40; P -0.96 2.58 -2.19; Si -2.44 -2.54 0.06; O 0.63 1.80 3.04"}, "cell 2": {"from_its_crystal_eV": 3.66, "charge_correction_in_that_eV": 0.38, "film's_bonds_changed": {"broken": {"P–O": 1}}, "neighbours_Å": "O 2.13, P 2.17, O 2.21", "guest's_Bader_charge_e": 0.23, "cell's_moment_μB": 1.0, "guest's_Hirshfeld_moment_μB": 0.62, "highest_filled_level": {"over_the_film's_valence_edge_eV": 4.19, "share_on_the_guest": 0.51}, "lowest_empty_level": {"over_the_film's_valence_edge_eV": 5.49, "share_on_the_guest": 0.58}, "atoms_within_3.6_Å_of_the_guest_xyz": "O 2.12 -0.08 -0.18; P 0.00 2.15 -0.30; O -0.20 -2.17 -0.36; O -0.64 2.30 -1.85; P 0.43 -2.63 -1.62; O 1.53 2.63 -0.70; Si 2.65 -0.64 -1.52; O -2.75 0.68 -1.54; O -0.57 3.20 0.56; Si -1.67 1.31 -2.59; O 1.81 -2.04 -1.98; O -1.00 0.06 -3.39"}}}, "0": {"mean_from_its_crystal_eV": {"r²SCAN": 2.37, "r²SCAN+rVV10": 2.37, "PBEsol": 2.45}, "mean_from_the_free_atom_eV": {"r²SCAN": -1.72, "r²SCAN+rVV10": -2.07, "PBEsol": -1.99, "HSE06": -0.81, "DD-PBE0": -0.49}, "r²SCAN_lowest_sites": {"cell 1": {"from_its_crystal_eV": 2.19, "film's_bonds_changed": "none", "neighbours_Å": "B 2.08, O 2.10, O 2.34, O 2.56", "guest's_Bader_charge_e": 0.19, "cell's_moment_μB": 0, "highest_filled_level": {"over_the_film's_valence_edge_eV": 2.5, "share_on_the_guest": 0.79}, "atoms_within_3.6_Å_of_the_guest_xyz": "B -1.04 -0.35 1.77; O 0.38 2.01 0.50; O 0.37 -2.31 0.14; O 1.09 -0.22 -2.31; P 0.91 -2.06 1.50; O -0.01 -1.21 2.42; O -2.16 -1.07 1.26; O -1.32 0.73 2.64; O 2.37 -1.45 1.47; O 3.10 0.82 0.12; O -2.95 -0.51 -1.30; P -0.36 3.27 0.73; Si -0.02 -0.88 -3.29; B 2.43 -0.52 -2.40; Si -3.36 -0.96 0.21; O -1.31 0.07 -3.31"}, "cell 2": {"from_its_crystal_eV": 2.55, "film's_bonds_changed": "none", "neighbours_Å": "O 2.14, O 2.15, P 2.30", "guest's_Bader_charge_e": 0.17, "cell's_moment_μB": 0, "highest_filled_level": {"over_the_film's_valence_edge_eV": 3.08, "share_on_the_guest": 0.82}, "atoms_within_3.6_Å_of_the_guest_xyz": "O -0.17 -1.79 -1.16; O 0.68 2.00 0.43; P 1.25 1.69 -0.93; O 2.43 0.59 -1.11; O -1.60 -1.67 1.73; O -2.02 0.77 -1.99; O 0.39 1.95 -2.28; O -3.15 -0.06 0.28; Si -2.73 -0.49 1.77; P 0.79 -2.46 -2.06; Si -3.02 1.13 -0.79; Si -0.86 1.19 -3.02; O -2.24 0.75 2.65; O 2.19 -1.79 -2.19"}}}, "+1": {"mean_from_its_crystal_eV": {"r²SCAN": 2.22, "r²SCAN+rVV10": 2.18, "PBEsol": 2.78}, "mean_from_the_free_atom_eV": {"r²SCAN": -1.87, "r²SCAN+rVV10": -2.26, "PBEsol": -1.66, "HSE06": -1.54, "DD-PBE0": -2.11}, "r²SCAN_lowest_sites": {"cell 1": {"from_its_crystal_eV": 2.11, "charge_correction_in_that_eV": 0.39, "film's_bonds_changed": "none", "neighbours_Å": "O 2.10, O 2.10, O 2.51", "guest's_Bader_charge_e": 0.73, "cell's_moment_μB": 1.0, "guest's_Hirshfeld_moment_μB": 0.86, "highest_filled_level": {"over_the_film's_valence_edge_eV": 1.12, "share_on_the_guest": 0.93}, "lowest_empty_level": {"over_the_film's_valence_edge_eV": 2.65, "share_on_the_guest": 0.81}, "atoms_within_3.6_Å_of_the_guest_xyz": "O -0.50 1.45 -1.43; O 0.43 -1.64 1.24; O -1.86 -1.42 -0.91; O 2.77 1.02 -0.12; O 0.33 -1.87 -2.32; Si -1.26 -1.68 -2.40; O 2.60 -1.40 -1.22; P 0.22 -3.10 1.14; Si -2.44 -2.57 0.11; P -1.04 2.56 -2.23; O 0.64 1.78 3.01"}, "cell 2": {"from_its_crystal_eV": 2.33, "charge_correction_in_that_eV": 0.39, "film's_bonds_changed": "none", "neighbours_Å": "O 2.15, O 2.25, O 2.29", "guest's_Bader_charge_e": 0.7, "cell's_moment_μB": 1.0, "guest's_Hirshfeld_moment_μB": 0.84, "highest_filled_level": {"over_the_film's_valence_edge_eV": 0.9, "share_on_the_guest": 0.91}, "lowest_empty_level": {"over_the_film's_valence_edge_eV": 2.52, "share_on_the_guest": 0.81}, "atoms_within_3.6_Å_of_the_guest_xyz": "O 0.70 1.94 -0.61; O 0.09 -1.08 -1.97; O -1.57 -1.38 0.93; O 0.07 0.31 2.87; Si -2.72 -0.18 0.98; O -2.21 1.04 1.91; O -3.05 0.29 -0.51; P 1.44 2.05 -1.89; O 2.35 0.80 -2.05; O -1.82 1.12 -2.69; Si -1.03 1.52 2.91; O 1.71 -1.69 2.48; Si -1.92 -2.92 0.49; P 0.84 -2.00 -2.85"}}}, "+2": {"mean_from_its_crystal_eV": {"r²SCAN": 5.33, "r²SCAN+rVV10": 5.21, "PBEsol": 5.43}, "mean_from_the_free_atom_eV": {"r²SCAN": 1.23, "r²SCAN+rVV10": 0.77, "PBEsol": 0.99, "HSE06": 1.4, "DD-PBE0": 0.74}, "r²SCAN_lowest_sites": {"cell 1": {"from_its_crystal_eV": 5.21, "charge_correction_in_that_eV": 1.58, "film's_bonds_changed": "none", "neighbours_Å": "O 1.96, O 1.98, O 2.16", "guest's_Bader_charge_e": 1.15, "cell's_moment_μB": 0.0, "guest's_Hirshfeld_moment_μB": 0.01, "lowest_empty_level": {"over_the_film's_valence_edge_eV": -0.75, "share_on_the_guest": 0.68}, "atoms_within_3.6_Å_of_the_guest_xyz": "O 0.49 -1.42 1.25; O -0.30 1.58 -1.15; O -1.64 -1.20 -0.74; O 0.47 -1.70 -2.16; Si -1.10 -1.52 -2.30; O 2.84 1.20 0.03; O 2.67 -1.21 -1.02; P 0.33 -2.93 1.20; Si -2.33 -2.38 0.26; P -0.91 2.65 -2.01; O -1.42 -0.25 -3.22; O -1.01 -3.36 0.54"}, "cell 2": {"from_its_crystal_eV": 5.45, "charge_correction_in_that_eV": 1.61, "film's_bonds_changed": "none", "neighbours_Å": "O 1.98, O 2.04, O 2.08, O 2.33", "guest's_Bader_charge_e": 1.06, "cell's_moment_μB": 0, "lowest_empty_level": {"over_the_film's_valence_edge_eV": -0.28, "share_on_the_guest": 0.61}, "atoms_within_3.6_Å_of_the_guest_xyz": "O 0.86 1.70 -0.53; O 0.38 -1.02 -1.73; O -1.24 -1.45 0.84; O -1.39 0.90 1.64; Si -2.39 -0.23 1.01; O -2.89 0.20 -0.45; P 1.63 1.93 -1.81; O 0.52 0.27 3.21; O -1.65 1.10 -2.62; O 2.59 0.74 -1.97; Si -0.57 1.43 3.01; P 1.08 -2.05 -2.57; Si -2.77 1.42 -1.51; Si -1.66 -3.03 0.51"}}}}, "doubts": ["Some of these results are doubtful; see the notes after them."], "notes_on_the_results": {"doubts": ["At charge −1, the cells' sites rank quite differently in DD-PBE0 than in r²SCAN, so the mean there is probably too high, and its levels unsure."]}, "run_times": ["the guest's starting places, by geometry alone, 2 runs: 15 to 17 s each on 4 vCPUs (AMD EPYC 9755).", "relaxations with a learned potential, and not DFT, 16 runs (114 atoms): 6 to 26 s each on one shared H100.", "relaxations at each charge, in r²SCAN at the searches' cutoff, in our DFT code, 2 runs (114 atoms): 206 to 237 s each on one H100.", "relaxations at each charge, in r²SCAN at the searches' cutoff, in our DFT code, 4 runs (114 atoms): 207 to 601 s each on 4 vCPUs (AMD EPYC 9755).", "relaxations of the film with the guest taken out, in r²SCAN at the searches' cutoff, in our DFT code, 3 runs (113 atoms): 408 to 786 s each on 4 vCPUs (AMD EPYC 9755).", "single points in r²SCAN, with the search for lower states, in our DFT code, 2 runs (113 atoms): 61 to 146 s each on 8 vCPUs (AMD EPYC 9755).", "single points in r²SCAN, then r²SCAN+rVV10, then PBEsol, with the search for lower states, in our DFT code, 10 runs (113 to 114 atoms): 68 to 792 s each on 8 vCPUs (AMD EPYC, AMD EPYC 9755, Intel Xeon).", "single points in HSE06, then DD-PBE0, with the search for lower states, in our DFT code, 2 runs (113 atoms): 15 to 17 s each on one H200.", "single points in HSE06, then DD-PBE0, with the search for lower states, in our DFT code, 8 runs (114 atoms): 32 to 70 s each on one H100.", "the free atom in r²SCAN, in our DFT code (1 atoms): 465 s on 8 vCPUs (AMD EPYC).", "the free atom in r²SCAN+rVV10, in our DFT code (1 atoms): 400 s on 8 vCPUs (AMD EPYC).", "the free atom in PBEsol, in our DFT code (1 atoms): 123 s on 8 vCPUs (AMD EPYC).", "the free atom in HSE06, in our DFT code (1 atoms): 120 s on 8 vCPUs (AMD EPYC).", "the free atom in DD-PBE0, in our DFT code (1 atoms): 126 s on 8 vCPUs (AMD EPYC 9755).", "the guest's own crystal, relaxed in r²SCAN, in our DFT code (1 atoms): 10 s on 8 vCPUs (AMD EPYC).", "the guest's own crystal, relaxed in r²SCAN+rVV10, in our DFT code (1 atoms): 13 s on 8 vCPUs (AMD EPYC).", "the guest's own crystal, relaxed in PBEsol, in our DFT code (1 atoms): 11 s on 8 vCPUs (AMD EPYC)."]}